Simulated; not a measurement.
{"step": "CCO* → CO* + C*", "face": "Ni(111)", "about": "Part of a network of reactions for the thermal atomic layer deposition of Ni on itself. The slab was cut from the crystal at rev-vdW-DF2's lattice (a = 3.497 Å), and is 6.1 Å thick, with its lowest 50% of atoms held. It's a magnet in rev-vdW-DF2, with up to 0.7 μB on an atom, and the learned potentials that proposed its structures take no spin. In rev-vdW-DF2's tests of this slab with Cl, CO and an adatom, a finer k-mesh than the energies' moved an energy of adsorption by up to 0.01 eV (0.8%), a wider cell (where the site was the same) by 0.007 eV (0.4%), and more held layers by 0.01 eV (0.6%), where the percentages are of those energies' mean size. r²SCAN+rVV10 makes the clean slab a stronger magnet than rev-vdW-DF2 does (0.81 μB an atom against 0.65), and can stand apart on it: counted from CH₄ and H₂, it puts a C atom 0.48 eV higher, against at most 0.13 on the pure metals without spin.", "method": "Plane-wave PAW DFT in our DFT code. rev-vdW-DF2 made the structures and vibrations, from starts that learned potentials proposed, and r²SCAN+rVV10, optB88-vdW and RPBE are single points on those structures. optB88-vdW is close kin to rev-vdW-DF2, so their agreement shows little, and RPBE has no dispersion, so it binds large fragments too weakly. A star marks what is adsorbed. Each fragment is alone in its cell on a clean face, where a film that grows is crowded and rough. Energies are electronic, with no zero-point energy unless they say so. The slab is Ni64, with its lowest 32 atoms held, in a cell of 0.85 nm² by 22.5 Å, with a dipole correction. Its k-mesh is 2×2 shifted for structures and 3×3 shifted for energies, which are extrapolated from a Gaussian smearing of 0.2 eV. Each energy had a search for lower electronic states. rev-vdW-DF2's also tested for a magnet, and the other methods have spin only where it found one. Wavenumbers are with the slab held still, so by the reduced mass the stretch of a bond to one of its atoms is too low, by up to about half where that atom is much the lighter. Reactants and products are each at their lowest found, and apart, from runs that aren't among those timed here. Atoms count as bonded within 1.22 times the sum of their covalent radii plus 0.1 Å, and hollows of different stacking aren't told apart.", "search": "The learned potential PET-MAD began 18 scans and 40 guesses with the bonds half made, and refined the lowest, which it also tried at 24 other places. Another learned potential climbed from 32 copies of the lowest tops. DFT tried 4 of the lowest paths, and a lower one may exist. Moves between sites and conformers are taken to be faster than the step. One calculator jumped between all these structures, which is the likely cause of any warning on its trajectory's energy.", "known_errors": ["Against 15 barriers of small molecules on Ru, Rh, Ir and NiAl, derived from measurements (three are those of functionals that match molecular beams, one of them RPBE), the mean absolute error was 0.41 eV (46% of the mean size) in rev-vdW-DF2, 0.50 (55%) in r²SCAN+rVV10, 0.35 (39%) in optB88-vdW and 0.16 (18%) in RPBE. On average rev-vdW-DF2 put the 7 from the gas 0.56 eV (77%) too low, the 5 splittings on the surface 0.29 eV (31%) too low and the 3 recombinations 0.28 eV (22%) too high. In rev-vdW-DF2, 29 differences between them of over 0.2 eV (0.87 on average) were 58% off, and 86% had the right sign. So rev-vdW-DF2 missed our pass mark (0.2 eV and 25%, with differences under 50% off and 85% right in sign). RPBE met it. Trends between faces are barely tested. No measured case had a halogen, a precursor or a large ligand, or was on Mo or a silicide.", "No measured case had B, Si, P, a bare cluster or a C–C scission, and the error in an energy of formation grows with each atom.", "A random 162 steps were searched again on PET-MAD alone, about three times as hard and from another seed. In rev-vdW-DF2 its top was over 0.1 eV lower (about 14% of a typical barrier) in 24, and that much higher in 11. Only 10 of the lower ones were converged saddles that lead to the products, and those were at most 0.5 eV lower.", "As a test of the program alone, VASP made r²SCAN+rVV10 single points on the same structures for 1099 steps of smaller fragments without spin. Its barriers differed from our DFT code's by a mean 0.004 eV (0.6% of their mean size), and by at most 0.03."], "outcome": "The top is a saddle that was converged on DFT's forces, with a negative curvature along its mode. DFT relaxations from its two sides gave the structures before and after it. Those could stop at 0.05 eV/Å, so either may be a shelf and no true minimum.", "top_above_the_reactants_eV": {"rev-vdW-DF2": 0.92, "r²SCAN+rVV10": 1.04, "optB88-vdW": 0.98, "RPBE": 1.12, "range": "0.20 eV, 20% of their mean size (0.12 eV without RPBE)"}, "reaction_energy_eV": {"rev-vdW-DF2": -0.28, "r²SCAN+rVV10": -0.11, "optB88-vdW": -0.22, "RPBE": 0.0, "range": "0.28 eV, 184% of their mean size (0.17 eV without RPBE)", "signs": "too near zero to tell"}, "rates": {"about": "By transition-state theory, at kT/h over the highest in free energy of the top and the two sides, with no tunnelling, diffusion or count of equivalent paths. Where two fragments meet, a constant is per site, and is to be multiplied by both coverages. The adsorbate's atoms vibrate harmonically on a rigid slab, with imaginary modes and those under 50 cm⁻¹ raised to that, which understates the entropy of what is loosely bound.", "°C": [200, 300, 400], "forward": {"rev-vdW-DF2_zero_point_change_to_the_top_eV": -0.08, "rev-vdW-DF2_prefactor_over_the_top_at_300_°C_per_s": "1.7e+12", "log10_rate_constant_per_s": {"rev-vdW-DF2": [3.3, 4.9, 6.0], "r²SCAN+rVV10": [2.0, 3.9, 5.1], "optB88-vdW": [2.6, 4.3, 5.5], "RPBE": [1.1, 3.1, 4.5], "range": [2.2, 1.8, 1.5], "range_without_RPBE": [1.3, 1.0, 0.9]}}, "backward": {"rev-vdW-DF2_zero_point_change_to_the_top_eV": -0.03, "rev-vdW-DF2_prefactor_over_the_top_at_300_°C_per_s": "7.4e+12", "log10_rate_constant_per_s": {"rev-vdW-DF2": [0.4, 2.6, 4.1], "r²SCAN+rVV10": [0.9, 3.0, 4.5], "optB88-vdW": [0.2, 2.5, 4.0], "RPBE": [1.1, 3.2, 4.6], "range": [0.9, 0.7, 0.6], "range_without_RPBE": [0.7, 0.5, 0.5]}}}, "in_rev-vdW-DF2": {"apart": {"CCO*": "C to 3 Ni", "C*": "C to 3 Ni", "CO*": "C to 3 Ni"}, "along_the_path": {"before": {"eV_against_the_top_on_the_structures_mesh": -0.91, "parting_C1–C2_Å": 1.33, "bonded": "C to 3 Ni"}, "top": {"eV_against_the_top_on_the_structures_mesh": 0.0, "parting_C1–C2_Å": 1.82, "bonded": "C to 3 Ni; C to 2 Ni"}, "after": {"eV_against_the_top_on_the_structures_mesh": -1.11, "parting_C1–C2_Å": 3.8, "bonded": "C to 3 Ni (×2)"}}, "at_the_top": {"bonds_to_the_slab_Å": {"C1–Ni(s)": [1.78, 1.79, 1.84], "C2–Ni(s)": [1.91, 1.98]}, "own_bonds_Å": {"C1–C2": 1.82, "C2–O3": 1.19}, "bader_charge_e": -0.71, "bader_charges_e": {"C1": -0.48, "C2": 0.8, "O3": -1.03}, "work_function_eV": {"clean": 5.33, "with_it": 5.77}, "d_band_centre_of_the_bonded_atoms_when_clean_eV": -1.46, "moment_of_the_cell_μB": {"clean": 41.45, "with_it": 39.21}, "largest_move_of_a_slab_atom_Å": 0.14, "wavenumbers_cm-1": "404i 106 185 277 331 459 515 603 1739", "structure_Å": "C1 0.00 0.00 1.11; C2 1.15 -1.33 1.60; O3 1.32 -1.60 2.74; Ni(s) 1.19 0.79 0.05; Ni(s) -0.12 -1.53 0.10; Ni(s) -1.33 0.68 0.12; Ni(s) 2.36 -1.44 0.11"}}, "run_times": ["a search for a fragment's poses with the learned potential PET-MAD (67 atoms): 638 s on 16 vCPUs (Intel Xeon).", "a search for a step's saddles with the learned potential PET-MAD (67 atoms): 1,465 s on 16 vCPUs (Intel Xeon).", "rev-vdW-DF2 search for a saddle and its ends in our DFT code, with the learned potential PET-MAD choosing the steps, 2 runs (67 atoms): 566 to 1,140 s each on 16 vCPUs (AMD EPYC).", "rev-vdW-DF2 relaxation of a slab in our DFT code (64 atoms): 78 s on 16 vCPUs (AMD EPYC).", "rev-vdW-DF2 single point on a slab in our DFT code, with a search for lower electronic states, 3 runs (64 to 67 atoms): 145 to 279 s each on 16 vCPUs (AMD EPYC, Intel Xeon).", "r²SCAN+rVV10 single point on a slab in our DFT code, with a search for lower electronic states, 2 runs (64 to 67 atoms): 282 to 550 s each on 16 vCPUs (AMD EPYC, Intel Xeon).", "optB88-vdW single point on a slab in our DFT code, with a search for lower electronic states, 2 runs (64 to 67 atoms): 135 to 158 s each on 16 vCPUs (AMD EPYC).", "RPBE single point on a slab in our DFT code, with a search for lower electronic states, 2 runs (64 to 67 atoms): 132 to 316 s each on 16 vCPUs (AMD EPYC, Intel Xeon).", "searches for saddles and their ends with a learned potential, and not DFT (67 atoms): 15 s on one shared H100.", "rev-vdW-DF2 force constants of an adsorbate by finite differences in our DFT code (67 atoms): 340 s on 16 vCPUs (AMD EPYC)."]}